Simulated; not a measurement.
{"guest": "H", "face": "RuAl(100)", "about": "H on the face and between the atoms under it. That bears on whether it gathers at the face of a growing film of RuAl, or is buried in it. The face was cut from the crystal with a = 2.99 Å, with Al outermost.", "coverage": "1 H atom in the cell, or 1.4 on each nm²", "method": "Plane-wave PAW DFT in VASP 6.6.1, with its usual datasets at 450 eV. rev-vdW-DF2 made the structures, from the proposals of the learned potential PET-MAD. RPBE, BEEF-vdW and r²SCAN+rVV10 are single points on those, with all lengths scaled to each one's own lattice. The face is an ideal one, in a small cell with no other defect, and energies are electronic unless they say otherwise. The slab is Al40Ru32, 11.8 Å thick with its lowest 24 atoms held, in a cell of 0.72 nm² by 25.5 Å. Its k-mesh is 3×3 for structures and 4×4 shifted for energies, which are extrapolated from a Gaussian smearing of 0.2 eV, and have a dipole correction. The slab's runs have no spin, and each state was tested for a magnet from one start in rev-vdW-DF2. Against rev-vdW-DF2's, lengths are +1.0% in RPBE, +0.6% in BEEF-vdW, -0.4% in r²SCAN+rVV10. A depth is measured from the surface that a ball of radius 4 Å traces as it rolls over the film's nuclei. An atom is on the face where that is negative, shallow down to 2.15 Å, and deep from there to 4.3 Å.", "search": "PET-MAD relaxed 90 starts of the atom, on the face and under it, and found 11 minima that leave the other atoms on their sites. DFT relaxed the lowest few of each zone, and also started in up to three shallow holes where PET-MAD has no minimum. A zone's state is the lowest that ended there. Any structure in which whole planes of the film had slid was set aside, even if lower, since these values are for the unfaulted film. PET-MAD then tried 16 bands between near minima, and 48 pushes of the atom. A top is the highest saddle that DFT converged on the lowest route that was found between two states, and was followed down on both sides. A route may begin at any site on the face whose depth is less than −0.8 Å, since moves along the face are taken to be easier. A lower state or route may exist, and a hop this near the face needn't have the bulk's barrier.", "known_errors": ["Our check against measurements, mostly quoted ones, had only lone atoms in pure metals, with no halogen and only two on a lattice site. It added the interstitials' zero-point energies. For the deepest H's energy against the enthalpy of solution in the bulk, in 14 cases (H), rev-vdW-DF2 was off by a mean 0.11 eV (24% of their mean size), and by 21% in the changes between them, which met our mark. The first figure is 42% in RPBE, 52% in BEEF-vdW and 23% in r²SCAN+rVV10. For the face's state against the deepest, beside the enthalpy of segregation, in 15 cases (C, S, Si and H), rev-vdW-DF2 was off by a mean 0.29 eV (23% of their mean size), and by 56% in the changes between them, which missed our mark. The first figure is 25% in RPBE, 25% in BEEF-vdW and 30% in r²SCAN+rVV10. Those on a lattice site were off by 0.70 eV (50%) and 0.75 eV (79%), against measurements that we had marked beforehand as weak.", "For the barriers against measured ones, most of which are of diffusion in the bulk and were set beside the inner hop's, in 15 cases (C, H, N and O), rev-vdW-DF2 was off by a mean 0.24 eV (18% of their mean size), and by 34% in the changes between them, which missed our mark. The first figure is 17% in RPBE, 19% in BEEF-vdW and 19% in r²SCAN+rVV10.", "In random samples, the differences between a case's states and tops moved by a mean 0.01 eV (1% of their mean size) and at most 0.10 eV, in 174 cases, with two more k-points each way in rev-vdW-DF2. Lone atoms' formation energies then moved by a mean 0.01 eV (1% of their mean size) and at most 0.14 eV, in 171 cases. The Bader charges' grid wasn't tested.", "Our DFT code, a second code with its own datasets, differed on the energies between states and tops by a mean 0.02 eV (1% of their mean size) and at most 0.14 eV, in 122 cases, and in r²SCAN+rVV10 by a mean 0.02 eV (1% of their mean size) and at most 0.15 eV, in 122 cases. It didn't repeat the formation energies.", "On lattice sites, a larger slab moved those differences in rev-vdW-DF2 by a mean 0.11 eV (13% of their mean size) and at most 0.53 eV, in 18 cases, and the formation energies by a mean 0.09 eV (5% of their mean size) and at most 0.59 eV, in 20 cases.", "Between the atoms, a larger slab moved those differences in rev-vdW-DF2 by a mean 0.08 eV (4% of their mean size) and at most 0.37 eV, in 9 cases, and the formation energies by a mean 0.05 eV (4% of their mean size) and at most 0.20 eV, in 9 cases.", "With three times the starts, on the same potential, 1 of 119 states and 1 of 15 tops were new or over 0.05 eV lower."], "states": {"on the face": {"formation_energy_eV": {"from": "½ H2, in the gas", "rev-vdW-DF2": -0.26, "RPBE": -0.16, "BEEF-vdW": -0.23, "r²SCAN+rVV10": -0.21, "range": "0.10 eV, 47% of their mean size", "signs": "agree"}, "in_rev-vdW-DF2": {"depth_Å": -1.62, "height_over_the_clean_face's_outermost_atoms_Å": 1.92, "nearest_neighbours_Å": {"Al": [1.62]}, "bader_charge_e": -0.74, "largest_move_of_a_film_atom_Å": 0.29, "strain_energy_of_the_film_without_its_guests_on_the_structures_mesh_eV": 0.25, "wavenumbers_cm-1": "486 496 1690", "it_and_its_neighbours_Å": "H 0.00 0.00 1.92; Al 0.00 0.00 0.29"}}, "shallow": {"formation_energy_eV": {"from": "½ H2, in the gas", "rev-vdW-DF2": 0.46, "RPBE": 0.57, "BEEF-vdW": 0.67, "r²SCAN+rVV10": 0.44, "range": "0.23 eV, 43% of their mean size", "signs": "agree"}, "energy_over_that_on_the_face_eV": {"rev-vdW-DF2": 0.72, "RPBE": 0.73, "BEEF-vdW": 0.9, "r²SCAN+rVV10": 0.65, "range": "0.25 eV, 33% of their mean size", "signs": "agree"}, "in_rev-vdW-DF2": {"depth_Å": 2.13, "height_over_the_clean_face's_outermost_atoms_Å": -2.69, "nearest_neighbours_Å": {"Ru": [1.67, 1.68]}, "bader_charge_e": -0.45, "largest_move_of_a_film_atom_Å": 0.25, "strain_energy_of_the_film_without_its_guests_on_the_structures_mesh_eV": 0.24, "wavenumbers_cm-1": "165i 111i 2066", "it_and_its_neighbours_Å": "H 0.00 0.00 -2.69; Ru -0.02 -0.02 -4.37; Ru -0.02 -0.02 -1.01"}}, "deep": {"formation_energy_eV": {"from": "½ H2, in the gas", "rev-vdW-DF2": 0.42, "RPBE": 0.53, "BEEF-vdW": 0.6, "r²SCAN+rVV10": 0.35, "range": "0.25 eV, 53% of their mean size", "signs": "agree"}, "energy_over_that_on_the_face_eV": {"rev-vdW-DF2": 0.67, "RPBE": 0.68, "BEEF-vdW": 0.83, "r²SCAN+rVV10": 0.57, "range": "0.26 eV, 38% of their mean size", "signs": "agree"}, "in_rev-vdW-DF2": {"depth_Å": 3.25, "height_over_the_clean_face's_outermost_atoms_Å": -3.65, "nearest_neighbours_Å": {"Ru": [1.68, 1.68], "Al": [1.84, 1.84]}, "bader_charge_e": -0.52, "largest_move_of_a_film_atom_Å": 0.13, "strain_energy_of_the_film_without_its_guests_on_the_structures_mesh_eV": 0.19, "wavenumbers_cm-1": "1016 1045 1814", "it_and_its_neighbours_Å": "H 0.00 0.00 -3.65; Ru -1.09 1.09 -4.30; Ru 1.09 -1.09 -4.30; Al 1.13 1.13 -2.75; Al -1.13 -1.13 -2.75"}}}, "barriers": {"rates": "By transition-state theory for one atom, at kT/h over the highest in free energy of the top and the two states, with no tunnelling or count of equivalent paths. Only that atom vibrates, harmonically and as in rev-vdW-DF2, with modes under 50 cm⁻¹ raised to that. At a top it has the two modes across its own motion.", "°C": [200, 300, 400], "from the face to the shallow state": {"route": "PET-MAD had no route, so DFT searched from the straight line between the buried state and a near site on the face.", "inward": {"barrier_eV": {"rev-vdW-DF2": 1.27, "RPBE": 1.26, "BEEF-vdW": 1.44, "r²SCAN+rVV10": 1.22, "range": "0.22 eV, 17% of their mean size"}, "rev-vdW-DF2_zero_point_change_to_the_top_eV": 0.04, "rev-vdW-DF2_prefactor_at_300_°C_per_s": "6.6e+12", "log10_rate_constant_per_s": {"rev-vdW-DF2": [-1.1, 1.3, 3.0], "RPBE": [-1.1, 1.4, 3.1], "BEEF-vdW": [-2.9, -0.2, 1.8], "r²SCAN+rVV10": [-0.7, 1.7, 3.4], "range": [2.2, 1.9, 1.6]}}, "outward": {"barrier_eV": {"rev-vdW-DF2": 0.55, "RPBE": 0.53, "BEEF-vdW": 0.53, "r²SCAN+rVV10": 0.57, "range": "0.04 eV, 7% of their mean size"}, "rev-vdW-DF2_zero_point_change_to_the_top_eV": 0.07, "rev-vdW-DF2_prefactor_at_300_°C_per_s": "1.9e+11", "log10_rate_constant_per_s": {"rev-vdW-DF2": [4.7, 5.8, 6.6], "RPBE": [4.9, 6.0, 6.7], "BEEF-vdW": [4.9, 6.0, 6.7], "r²SCAN+rVV10": [4.5, 5.6, 6.4], "range": [0.4, 0.4, 0.3]}}, "top_in_rev-vdW-DF2": {"depth_Å": 0.68, "height_over_the_clean_face's_outermost_atoms_Å": -0.98, "nearest_neighbours_Å": {"Ru": [1.61, 1.61], "Al": [1.8, 2.01]}, "bader_charge_e": -0.56, "largest_move_of_a_film_atom_Å": 0.17, "strain_energy_of_the_film_without_its_guests_on_the_structures_mesh_eV": 0.34, "wavenumbers_cm-1": "883 2437", "it_and_its_neighbours_Å": "H 0.00 0.00 -0.98; Ru -0.98 -1.25 -1.23; Ru 1.25 0.98 -1.23; Al -1.01 1.01 0.12; Al 1.23 -1.23 0.04"}, "minima_on_its_two_sides_in_rev-vdW-DF2": {"outer": {"is": "on the face", "depth_Å": -0.26, "eV_against_the_top_on_the_structures_mesh": -0.32}, "inner": {"is": "shallow", "depth_Å": 1.62, "eV_against_the_top_on_the_structures_mesh": -0.5}}}, "from the shallow state to the deep state": {"route": "PET-MAD had no route, so DFT searched from the straight line between the two states.", "inward": {"barrier_eV": {"rev-vdW-DF2": 0.18, "RPBE": 0.18, "BEEF-vdW": 0.15, "r²SCAN+rVV10": 0.15, "range": "0.03 eV, 18% of their mean size"}, "rev-vdW-DF2_zero_point_change_to_the_top_eV": 0.05, "rev-vdW-DF2_prefactor_at_300_°C_per_s": "1.7e+11", "log10_rate_constant_per_s": {"rev-vdW-DF2": [8.8, 9.2, 9.4], "RPBE": [8.8, 9.2, 9.4], "BEEF-vdW": [9.2, 9.5, 9.7], "r²SCAN+rVV10": [9.2, 9.5, 9.7], "range": [0.4, 0.3, 0.3]}}, "outward": {"barrier_eV": {"rev-vdW-DF2": 0.23, "RPBE": 0.23, "BEEF-vdW": 0.22, "r²SCAN+rVV10": 0.23, "range": "0.01 eV, 4% of their mean size"}, "rev-vdW-DF2_zero_point_change_to_the_top_eV": -0.06, "rev-vdW-DF2_prefactor_at_300_°C_per_s": "1.1e+13", "log10_rate_constant_per_s": {"rev-vdW-DF2": [11.1, 11.5, 11.8], "RPBE": [11.1, 11.5, 11.8], "BEEF-vdW": [11.3, 11.6, 11.9], "r²SCAN+rVV10": [11.1, 11.5, 11.7], "range": [0.2, 0.1, 0.2]}}, "top_in_rev-vdW-DF2": {"depth_Å": 2.64, "height_over_the_clean_face's_outermost_atoms_Å": -3.1, "nearest_neighbours_Å": {"Ru": [1.68, 2.11], "Al": [1.77, 1.77]}, "bader_charge_e": -0.55, "largest_move_of_a_film_atom_Å": 0.21, "strain_energy_of_the_film_without_its_guests_on_the_structures_mesh_eV": 0.32, "wavenumbers_cm-1": "1427 1540", "it_and_its_neighbours_Å": "H 0.00 0.00 -3.10; Ru -0.82 0.82 -4.31; Al 1.47 0.93 -2.78; Al -0.93 -1.47 -2.78; Ru -0.79 0.79 -1.30"}, "minima_on_its_two_sides_in_rev-vdW-DF2": {"outer": {"is": "deep", "depth_Å": 2.17, "eV_against_the_top_on_the_structures_mesh": -0.21}, "inner": {"is": "deep", "depth_Å": 3.23, "eV_against_the_top_on_the_structures_mesh": -0.21}}}}, "doubts": ["Some of these results are doubtful; see the notes after them."], "notes_on_the_results": {"doubts": ["The shallow state has an imaginary mode, of 165i cm⁻¹, so a lower structure may lie near."]}, "run_times": ["rev-vdW-DF2 single points on a crystal at several volumes in VASP (2 atoms): 379 s on 16 vCPUs (AMD EPYC).", "RPBE single points on a crystal at several volumes in VASP (2 atoms): 29 s on 16 vCPUs (AMD EPYC).", "BEEF-vdW single points on a crystal at several volumes in VASP (2 atoms): 378 s on 16 vCPUs (AMD EPYC).", "r²SCAN+rVV10 single points on a crystal at several volumes in VASP (2 atoms): 96 s on 16 vCPUs (AMD EPYC).", "a search with the learned potential PET-MAD, 4 runs (72 to 73 atoms): 23 to 743 s each on 16 vCPUs (AMD EPYC).", "rev-vdW-DF2 relaxation of a slab in VASP, with the learned potential PET-MAD choosing the steps, 13 runs (72 to 73 atoms): 895 to 1,928 s each on 16 vCPUs (AMD EPYC, Intel Xeon).", "rev-vdW-DF2 single point on a slab in VASP, with Bader's charges by critic2, 7 runs (72 to 73 atoms): 674 to 792 s each on 16 vCPUs (AMD EPYC, Intel Xeon).", "RPBE, BEEF-vdW and r²SCAN+rVV10 single points on a slab in VASP, 6 runs (72 to 73 atoms): 2,734 to 4,670 s each on 16 vCPUs (AMD EPYC, Intel Xeon).", "rev-vdW-DF2 test for spin in VASP (72 atoms): 2,073 s on 16 vCPUs (AMD EPYC).", "rev-vdW-DF2 test for spin, force constants of a guest, and single point without it in VASP, 5 runs (73 atoms): 2,334 to 4,756 s each on 16 vCPUs (AMD EPYC, Intel Xeon).", "rev-vdW-DF2 band between two minima in VASP, with the learned potential PET-MAD choosing the steps, 2 runs (73 atoms): 4,045 to 14,996 s each on 32 vCPUs (AMD EPYC, Intel Xeon).", "rev-vdW-DF2 relaxation of a molecule, and its single points in four functionals, in VASP (2 atoms): 132 s on 16 vCPUs (AMD EPYC)."]}